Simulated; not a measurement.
{"formula": "Ag2HgGeSe3S", "space_group": "Cm", "property": "refractive index and optical absorption", "method": {"name": "r²SCAN+rVV10 by independent particles, moved to HSE06's gap, without excitons, local fields, phonons or spin–orbit coupling", "program": "dft", "known_error": "In our tests on 54 crystals with direct gaps over 1.2 eV, it missed the refractive index measured below the gap by 3% on average, while Abbe numbers were about a quarter too high, and absorption near the edge was often only half the measured."}, "notes": ["The onsets share the error of HSE06's gap. In our tests on 80 compounds of Cu or Ag, HSE06 missed the measured gap by 0.35 eV on average, and was usually too narrow.", "The remaining notes are on the crystal's structure and ground state.", "The ground state's two gaps alone don't show whether spin–orbit coupling has inverted the bands.", "r²SCAN+rVV10 puts Cu's and Ag's filled d levels too high, so such a compound's gap is typically 0.6 to 1.1 eV too narrow, and can close."], "caution": "Some of these results are doubtful; see the notes after them.", "values": {"refractive_index_at_long_wavelengths": 2.97, "electronic_permittivity": 8.82, "refractive_index_at_589_nm": 3.17, "refractive_index_at_589_nm_by_polarisation": {"along b": 3.02, "nearly perpendicular to the bc plane": 3.1, "at 4° from c": 3.36}, "birefringence_at_long_wavelengths": 0.179, "birefringence_at_589_nm": 0.341, "abbe_number": null, "onset_of_direct_absorption_at_1_per_μm_eV": 0.87, "onset_above_band_gap_eV": 0.05, "onset_of_direct_absorption_at_10_per_μm_eV": 1.95, "direct_absorption_at_589_nm_per_μm": 11, "efficiency_of_an_ideal_solar_cell_0.5_μm_thick_by_direct_absorption_percent": 25.4}, "structure": {"cell": {"a": 8.222, "b": 8.218, "c": 7.162, "beta": 124.41}, "sites": [["Ag", "4b", 0, 0.2248, 0], ["Hg", "2a", 0.5645, 0, 0.491], ["Ge", "2a", 1.0341, 0, 0.4804], ["Se", "2a", 0.6822, 0, 0.2178], ["Se", "4b", 0.1244, 0.2282, 0.7251], ["S", "2a", 0.1595, 0, 0.2761]], "relaxed_in": "r²SCAN+rVV10", "starting_structure": "a calculated one from the Open Quantum Materials Database"}, "ground_state": {"method": "r²SCAN+rVV10", "program": "dft", "energy_above_hull_meV_per_atom": 24, "magnetic_order": "none"}, "notes_on_the_results": {"notes": ["Every transition is moved up by 0.53 eV, which makes the least direct gap 0.83 eV, as in HSE06. That is also its band gap.", "The transition across r²SCAN+rVV10's least direct gap, at Γ, is allowed: its Kane energy 2|p|²/m is 1.44 eV, as a mean over polarisations.", "Some polarisation reaches 1 per μm at 0.83 eV, and at 1.19 eV all of them do, a spread of 0.36 eV. The first polarisation lies along b and the last at 6° from c, 90° apart.", "Up to 8 eV, the mean ε₂, smoothed, has peaks of 5.9 at 3.0 eV and 8.3 at 4.6 eV.", "Light of 589 nm lies above the direct gap, so the index there is the real part of a complex one, which we haven't tested and which can change fast with the wavelength. The mean index doesn't rise from 656 nm to 486, where it is 3.18 and 3.07, so it has no Abbe number.", "Sunlight (AM1.5G) offers 53.0 mA/cm² above the band gap of 0.83 eV, of which a film 500 nm thick on a mirror, with no reflection at its front, absorbs 50.8. With only the radiative loss of a perfect absorber with that gap, a film's efficiency would be 25.4%. That is as uncertain as the absorption near the edge.", "The shift exceeds the gap that it corrects, so the strength of the absorption near the edge is uncertain. If p, d or f levels of Hg form a band edge, spin–orbit coupling mixes them, which can shrink the spread between polarisations.", "The remaining notes are on the crystal's structure and ground state.", "The crystal's relaxation moved far from the starting structure."]}, "run_times": {"this_property": ["HSE06 single point with band energies, 2 runs (8 atoms, 75 k-points): 32 s (bands at 2 k-points) and 42 s (bands at 5 k-points) on 16 vCPUs (AMD EPYC).", "HSE06 single point (8 atoms, 75 k-points): 76 s on 16 vCPUs (AMD EPYC).", "r²SCAN+rVV10 single point with independent-particle optics, 2 runs (8 atoms, 180 k-points): 42 s (1 k-point for the optics, 11 empty bands) and 14 min (37 empty bands) on 4 vCPUs (AMD EPYC).", "Together these used 1.7 vCPU-hours."]}}